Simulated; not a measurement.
{"formula": "Ta4Nb3Co6", "space_group": "R-3m", "property": "electric field gradients and quadrupole couplings", "method": {"name": "r²SCAN", "program": "dft", "known_error": "In our tests on 74 crystals, none a known magnet or with a U, 83 quadrupole couplings lay typically 10% from the measured ones, but small ones can be far off, and in four salts with nearly degenerate d orbitals Fe's Mössbauer splittings were mostly 1.6 to 3 times too large."}, "notes": ["The gradients are for atoms at rest. Vzz is the tensor's principal value of largest size. A coupling is the size of eQVzz/h, for the isotope's tabulated quadrupole moment Q (Stone, IAEA, INDC(NDS)-0833, 2021). A site's number counts its element's sites in the structure's order.", "Spin–orbit coupling is left out, which can move the gradients at and beside Ta. In our tests it moved some heavy elements' by next to nothing, and Bi's in Bi₂Se₃ by over half.", "The remaining notes are on the crystal's structure and ground state.", "r²SCAN puts the magnetic metals Cr, Fe and Co too low in energy beside many of their compounds, so one that has been made can seem unstable, most of all where that element is among its competing phases.", "r²SCAN can give a metal moments that are too large, or that the real one lacks, and can choose the wrong order."], "caution": "Some of these results are doubtful; see the notes after them.", "structure": {"cell": {"a": 4.941, "c": 26.319}, "sites": [["Ta", "6c", 0, 0, 0.1656], ["Ta", "6c", 0, 0, 0.4498], ["Nb", "3a", 0, 0, 0], ["Nb", "6c", 0, 0, 0.3453], ["Co", "18h", 0.1629, 0.8371, 0.7459]], "relaxed_in": "r²SCAN", "starting_structure": "a calculated one from the Open Quantum Materials Database"}, "values": {"sites": {"Ta1": {"Vzz_1e21_V_per_m2": -13.7, "asymmetry": 0.22, "isotope": "181Ta", "quadrupole_coupling_size_MHz": 1049, "highest_NQR_line_MHz": 224}, "Ta2": {"Vzz_1e21_V_per_m2": 23.9, "asymmetry": 0.03, "isotope": "181Ta", "quadrupole_coupling_size_MHz": 1831, "highest_NQR_line_MHz": 392}, "Nb1": {"Vzz_1e21_V_per_m2": -3.68, "asymmetry": 0.65, "Vzz_axis": "at 31° to its shortest bond (to Co)", "isotope": "93Nb", "quadrupole_coupling_size_MHz": 28.5, "highest_NQR_line_MHz": 4.58}, "Nb2": {"Vzz_1e21_V_per_m2": -1.25, "asymmetry": 0.94, "Vzz_axis": "towards a neighbouring Ta", "isotope": "93Nb", "quadrupole_coupling_size_MHz": 9.7, "highest_NQR_line_MHz": 1.49}, "Co": {"Vzz_1e21_V_per_m2": 1.77, "asymmetry": 0.44, "isotope": "59Co", "quadrupole_coupling_size_MHz": 18.0, "highest_NQR_line_MHz": 3.78}}}, "ground_state": {"method": "r²SCAN", "program": "dft", "energy_above_hull_meV_per_atom": 45, "magnetic_order": "antiferromagnetic"}, "notes_on_the_results": {"notes": ["By Löwdin's projections, Nb1's d orbitals hold 4.53 electrons, and dxy + dx²−y² − (dxz + dyz)/2 − dz² is −0.01, with z along the axis of Vzz; Nb2's d orbitals hold 4.41 electrons, and dxy + dx²−y² − (dxz + dyz)/2 − dz² is +0.03, with z along the axis of Vzz. These counts move charge from anions to cations, so they compare only between sites with like neighbours, and to about 0.03 electron. A positive imbalance makes Vzz more positive, but uneven p orbitals, which aren't counted, often outweigh it.", "At Ta1, Ta2 and Co, a coarser mesh of k-points may change the gradient by up to a quarter, or by 0.04 × 10²¹ V/m² where it is small.", "The gradients are those of the magnetic state, whose order, uneven filling of the orbitals or slight distortion can give a site a gradient or an asymmetry that the structure's symmetry forbids. Where it makes a site's atoms differ, the largest is given. Vzz runs from −1.33 to +1.77 at Co. An NQR line leaves out the hyperfine field of that order, which would split it.", "Where the asymmetry is near 1, Vzz's sign and axis say little.", "The remaining notes are on the crystal's structure and ground state.", "In its magnetic order, a distortion strains the crystal by up to 1.4% and shifts atoms by up to 0.01 Å, which is averaged out in the structure that is given."]}, "run_times": {"this_property": ["r²SCAN single point with electric field gradients, 2 runs (13 atoms, spin-polarised): 2.9 min (500 k-points) and 6.2 min (1,014 k-points) on 16 vCPUs (AMD EPYC).", "r²SCAN single point (13 atoms, 500 k-points, spin-polarised): 3.5 min on 16 vCPUs (AMD EPYC).", "Together these used 3.4 vCPU-hours."]}}